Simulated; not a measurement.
{"formula": "Ti8PdAu3", "space_group": "P4/mmm", "property": "Mössbauer parameters", "of": {"nucleus": "197Au"}, "method": {"name": "r²SCAN", "program": "dft", "known_error": "Those of linear gold(I) were 11 to 38% too small, and those of square-planar gold(III) up to 1.9 mm/s off, most of all where the measured one is near zero."}, "notes": ["Spin–orbit coupling is left out, which can move the gradients at and beside Au. In our tests it moved some heavy elements' by next to nothing, and Bi's in Bi₂Se₃ by over half.", "The line was fitted to shifts from −1.47 to +2.45 mm/s, so one outside that range may be further off."], "structure": {"cell": {"a": 3.04, "c": 21.735}, "sites": [["Ti", "2g", 0, 0, 0.16], ["Ti", "2g", 0, 0, 0.3308], ["Ti", "2h", 0.5, 0.5, 0.0776], ["Ti", "2h", 0.5, 0.5, 0.4146], ["Pd", "1a", 0, 0, 0], ["Au", "1b", 0, 0, 0.5], ["Au", "2h", 0.5, 0.5, 0.2452]], "relaxed_in": "r²SCAN", "starting_structure": "a guess, made by putting other elements into a structure that a learned potential had relaxed, and scaling its cell"}, "values": {"sites": {"Au1": {"isomer_shift_mm_per_s": null, "quadrupole_splitting_mm_per_s": -2.13, "Vzz_1e21_V_per_m2": -20.1, "asymmetry": 0, "Vzz_axis": "along c"}, "Au2": {"isomer_shift_mm_per_s": null, "quadrupole_splitting_mm_per_s": -2.16, "Vzz_1e21_V_per_m2": -20.4, "asymmetry": 0, "Vzz_axis": "along c"}}}, "ground_state": {"method": "r²SCAN", "program": "dft", "energy_above_hull_meV_per_atom": 51, "magnetic_order": "none"}, "notes_on_the_results": {"notes": ["The parameters are for atoms at rest. Velocities are for the γ ray of 77.3 keV. The splitting has the sign of eQVzz, for the ground level's tabulated quadrupole moment Q of +547 mb (Stone, IAEA, INDC(NDS)-0833, 2021). A site's number counts its element's sites in the structure's order.", "At Au1 the isomer shift comes out as +5.07 mm/s.", "At Au2 the isomer shift comes out as +5.09 mm/s.", "By Löwdin's projections in the DFT code, Au1's d orbitals hold 9.59 electrons, and dxy + dx²−y² − (dxz + dyz)/2 − dz² is 0.00, with z along the axis of Vzz; Au2's d orbitals hold 9.59 electrons, and dxy + dx²−y² − (dxz + dyz)/2 − dz² is 0.00, with z along the axis of Vzz. These counts move charge from anions to cations, so they compare only between sites with like neighbours, and to about 0.03 electron. A positive imbalance makes Vzz more positive, but uneven p orbitals, which aren't counted, often outweigh it.", "The isomer shift is against a source in Pt, from the density at the nucleus by a straight line that is fitted to the measured shifts of 12 sites. It misses those by nearly a fifth of their range, so the shift isn't given as a value."]}, "run_times": {"this_property": ["r²SCAN single point with electric field gradients (12 atoms, 900 k-points): 2.4 min on 4 vCPUs (Intel Xeon).", "r²SCAN single point with electric field gradients on a coarser k-mesh as a check (12 atoms, 512 k-points): 50 s on 4 vCPUs (Intel Xeon).", "r²SCAN single point (12 atoms, 512 k-points): 66 s on 4 vCPUs (Intel Xeon).", "Together these used 17 vCPU-minutes."]}}